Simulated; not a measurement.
{"formula": "Ba5SnTe6", "space_group": "C2/m", "property": "electric field gradients and quadrupole couplings", "method": {"name": "r²SCAN+rVV10", "program": "dft", "known_error": "In our tests on 74 crystals, 83 quadrupole couplings of various elements lay typically 10% from the measured ones, and within 25% four times in five, though small ones can be far off."}, "notes": ["The gradients are for atoms at rest. Vzz is the tensor's principal value of largest size. A coupling is the size of eQVzz/h, for the isotope's tabulated quadrupole moment Q (Stone, IAEA, INDC(NDS)-0833, 2021). A site's number counts its element's sites in the structure's order.", "Spin–orbit coupling is left out, which can move the gradients at and beside Sn and Te. In our tests it moved some heavy elements' by next to nothing, and Bi's in Bi₂Se₃ by over half.", "The remaining notes are on the crystal's structure and ground state.", "The gap in r²SCAN+rVV10 is typically 20 to 30% too narrow, by our tests.", "With spin–orbit coupling a gap in r²SCAN+rVV10 is usually too narrow, so it needn't be nearer the real one than the gap without."], "values": {"sites": {"Ba1": {"Vzz_1e21_V_per_m2": 4.74, "asymmetry": 0.57, "Vzz_axis": "towards a neighbouring Te", "isotope": "137Ba", "quadrupole_coupling_size_MHz": 27.0, "highest_NQR_line_MHz": 14.2}, "Ba2": {"Vzz_1e21_V_per_m2": -2.53, "asymmetry": 0.16, "Vzz_axis": "towards a neighbouring Te", "isotope": "137Ba", "quadrupole_coupling_size_MHz": 14.4, "highest_NQR_line_MHz": 7.25}, "Ba3": {"Vzz_1e21_V_per_m2": 1.18, "asymmetry": 0.03, "Vzz_axis": "at 56° to its shortest bond (to Te)", "isotope": "137Ba", "quadrupole_coupling_size_MHz": 6.75, "highest_NQR_line_MHz": 3.38}, "Sn": {"Vzz_1e21_V_per_m2": -0.128, "asymmetry": 0.25}, "Te1": {"Vzz_1e21_V_per_m2": 15.6, "asymmetry": 0.11}, "Te2": {"Vzz_1e21_V_per_m2": 15.4, "asymmetry": 0.06}}}, "structure": {"cell": {"a": 8.472, "b": 14.67, "c": 8.472, "beta": 109.51}, "sites": [["Ba", "2a", 0, 0, 0], ["Ba", "4g", 0, 0.3315, 0], ["Ba", "4h", 0, 0.1661, 0.5], ["Sn", "2d", 0, 0.5, 0.5], ["Te", "4i", 0.2618, 0, 0.7429], ["Te", "8j", 0.2403, 0.34, 0.7414]], "relaxed_in": "r²SCAN+rVV10", "starting_structure": "a calculated one from the Alexandria database"}, "ground_state": {"method": "r²SCAN+rVV10", "program": "dft", "energy_above_hull_meV_per_atom": 37, "magnetic_order": "none"}, "run_times": {"this_property": ["r²SCAN+rVV10 single point with electric field gradients (12 atoms, 84 k-points): 15 s on 16 vCPUs (AMD EPYC)."]}}